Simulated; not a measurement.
{"formula": "Tl3LaEr2Te6", "space_group": "C2/m", "property": "effective masses", "method": {"name": "r²SCAN+rVV10 without spin–orbit coupling or phonons, as the bare bands' conductivity masses, averaged over each edge's carriers at 300 K", "program": "Our DFT code and BoltzTraP2 26.3.1", "known_error": "We have no test with 4f electrons in the core, and in our tests against HSE06 with spin–orbit coupling, r²SCAN's mean masses were 8% off for the electrons of 12 semiconductors and 13% off for the holes of nine, which were mostly too light."}, "notes": ["A carrier's mass is the harmonic mean over directions.", "The distance to the next band is the least at one k-point, among the states within 0.1 eV of the edge.", "Spin–orbit coupling on its heavy atoms can change the masses markedly.", "Real 4f levels, which are left out, can lie within the gap, and then take the place of a band edge.", "Coordinates of k are in the reciprocal axes of the conventional cell.", "The remaining notes are on the crystal's structure and ground state.", "Er is calculated as trivalent, with its 4f electrons held in the core, so their moment and levels are left out. Its PAW file is pslibrary's, regenerated with an added f projector that was set by agreement with VASP.", "Without spin–orbit coupling, a narrow gap in r²SCAN+rVV10 of a compound of Sb, Te, Hg or Tl can be too wide as well as too narrow.", "With spin–orbit coupling a gap in r²SCAN+rVV10 is usually too narrow, so it needn't be nearer the real one than the gap without.", "The ground state's values with spin–orbit coupling are our DFT code's without it, plus the changes that VASP finds in r²SCAN, since our DFT code can't add it with our PAW files that hold 4f electrons in the core."], "caution": "The crystal's structure or ground state is in some doubt; see the notes after the results.", "structure": {"cell": {"a": 7.726, "b": 13.371, "c": 8.47, "beta": 107.69}, "sites": [["Tl", "2a", 0, 0, 0], ["Tl", "4g", 0, 0.3382, 0], ["La", "2d", 0, 0.5, 0.5], ["Er", "4h", 0, 0.1674, 0.5], ["Te", "4i", 0.2235, 0, 0.714], ["Te", "8j", 0.2468, 0.3262, 0.7185]], "relaxed_in": "r²SCAN+rVV10", "starting_structure": "a calculated one from the Alexandria database"}, "values": {"electron_mass_mₑ": 0.7, "electron_masses_by_direction_mₑ": {"along a": 0.41, "along b": 0.69, "normal to the ab plane": 2.4}, "electron_density_of_states_mass_mₑ": 2.9, "effective_density_of_conduction_states_at_300_K_per_cm3": 1.2e+20, "conduction_bottom_at": "zone-boundary point k = (0.5, 0.5, −0.5)", "distance_to_the_next_conduction_band_eV": 0.0, "hole_mass_mₑ": 0.25, "hole_masses_by_direction_mₑ": {"at 2° from the normal to the ab plane": 0.18, "across that direction": 0.3}, "hole_density_of_states_mass_mₑ": 0.24, "effective_density_of_valence_states_at_300_K_per_cm3": 3e+18, "valence_top_at": "zone-boundary point k = (0, 0, 0.5)", "distance_to_the_next_valence_band_eV": 0.88}, "ground_state": {"method": "r²SCAN+rVV10", "program": "our DFT code", "energy_above_hull_meV_per_atom": 5, "magnetic_order_without_4f_moments": "none"}, "notes_on_the_results": {"notes": ["The remaining notes are on the crystal's structure and ground state.", "The ground state's band edges weren't searched for again with spin–orbit coupling, so its gap with that may be too wide."]}, "run_times": {"this_property": ["Our DFT code, r²SCAN+rVV10 single point with band energies, 6 runs (12 atoms, 63 k-points): from 17 s (bands at 46 k-points) to 95 s (bands at 320 k-points) on 16 vCPUs (Intel Xeon), summing to 5.5 min.", "Our DFT code, r²SCAN+rVV10 single point with band energies (12 atoms, 63 k-points, bands at 1 k-point): 50 s on 4 vCPUs (Intel Xeon).", "BoltzTraP2, band interpolation and Boltzmann transport (12 atoms, 4 bands, 720 irreducible k-points): 38 s on 4 vCPUs (Intel Xeon).", "Together these used 95 vCPU-minutes."]}}